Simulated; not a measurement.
{"formula": "GdY7O12", "space_group": "I2_12_12_1", "property": "vacancy", "of": {"defect": "O vacancy", "site": ["O", "8d", 0.1307, 0.0963, 0.139], "charge": 0}, "method": {"name": "r²SCAN supercell, relaxed in a fixed cell", "program": "dft", "known_error": "In 25 pure metals the vacancy's energy was 0.3 eV from the measured one on average and up to 1.1 eV off, and O's in twelve oxides 0.8 eV and up to 1.9; no alloy or metallic compound was checked, and of magnetic compounds only two oxides, whose O vacancies were 0.3 and 0.9 eV too high."}, "notes": ["It is in a ferromagnetic supercell of 80 atoms that repeats every 10.6 Å.", "In the compound the chemical potential of O is at most its element's, and wherever it is lower, the vacancy costs less by as much.", "Only the neutral defect was calculated, though in a crystal with a gap a charged one may cost less.", "An element's sites are numbered in the order in which the structure lists them.", "The remaining notes are on the crystal's structure and ground state.", "The gap in r²SCAN is typically 20 to 30% too narrow, by our tests.", "r²SCAN can choose the wrong magnetic order, or give one to a crystal that really has none."], "caution": "The crystal's structure or ground state is in some doubt; see the notes after the results.", "structure": {"cell": {"a": 10.63, "b": 10.633, "c": 10.639}, "sites": [["Gd", "4c", 0, 0.25, 0.2181], ["Y", "4a", 0.2832, 0, 0.25], ["Y", "4a", 0.7816, 0, 0.25], ["Y", "4b", 0.25, 0.2167, 0], ["Y", "4b", 0.25, 0.7176, 0], ["Y", "4c", 0, 0.25, 0.7174], ["Y", "8d", 0.0007, 0.4998, 0.9988], ["O", "8d", 0.0982, 0.1408, 0.8698], ["O", "8d", 0.0996, 0.3608, 0.3718], ["O", "8d", 0.1297, 0.4012, 0.6414], ["O", "8d", 0.1307, 0.0963, 0.139], ["O", "8d", 0.1404, 0.13, 0.5985], ["O", "8d", 0.1423, 0.3706, 0.0979]], "relaxed_in": "r²SCAN", "starting_structure": "a guess, made by putting other elements into another crystal's structure, and relaxing or resizing it with learned potentials"}, "values": {"formation_energy_with_its_atom_put_in_its_element_eV": 6.97, "the_same_with_no_atom_moved_eV": 7.08, "element_as": "O₂ molecules", "change_of_net_moment_muB": 0.0}, "ground_state": {"method": "r²SCAN", "program": "dft", "energy_above_hull_meV_per_atom": 1, "magnetic_order": "ferromagnetic", "kind_of_order_is_decided_in_this_method": false}, "notes_on_the_results": {"notes": ["Of the sites that DFT relaxed, the cheapest is O4.", "Relaxing moves the nearest atoms: 3 Y by 0.04 Å outwards on average; 1 Gd by 0.09 Å outwards.", "The crystal's gap in r²SCAN is 4.41 eV, and the vacancy leaves 2.0 electrons in it, about 3.1 eV above the valence band.", "A learned potential (PET-OMat) gave DFT its first guesses, and found no other low minimum by pushing the atoms around this vacancy. Also relaxed: O2, 0.01 eV higher (its largest move is Y's 0.09 Å and its highest filled level lies about 3.2 eV above the valence band); O6, 0.01 eV higher (its largest move is Y's 0.09 Å and its highest filled level lies about 3.2 eV above the valence band); O5, 0.03 eV higher (its largest move is Y's 0.09 Å and its highest filled level lies about 3.2 eV above the valence band); O1, 0.04 eV higher; O3, 0.04 eV higher.", "The remaining notes are on the crystal's structure and ground state.", "The magnetic order is undecided, since the lowest states are too close to rank with confidence.", "The gap depends on the order: in r²SCAN and on the same k-points, another state, with opposed spins and no net moment, has a gap that is 0.08 eV wider."]}, "run_times": {"this_property": ["The learned potential PET-OMat, relaxations of a supercell with a vacancy (79 atoms, 6 defect positions): 70 s on 16 vCPUs (AMD EPYC).", "r²SCAN relaxation in a fixed cell, 7 runs (4 k-points, spin-polarised): from 36 s (80 atoms, 4 steps) to 1.9 min (79 atoms, 7 steps) on 16 vCPUs, summing to 7.9 min.", "r²SCAN single point, 13 runs (spin-polarised): from 25 s (79 atoms, 4 k-points) to 8.5 min (79 atoms, 3×3×3 k-mesh) on 16 vCPUs, summing to 37 min.", "r²SCAN single point (40 atoms, 2×2×2 k-mesh, spin-polarised): 32 s on 4 vCPUs (AMD EPYC).", "Together these used 12 vCPU-hours.", "Its runs, timed or not, include those on the perfect crystal, but not any shared ones behind its element's energy."]}}